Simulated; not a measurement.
{"formula": "CaRuSi2", "space_group": "P2_1/m", "property": "Bader charges", "method": {"name": "r²SCAN, with Bader's analysis of the density", "program": "our DFT code", "known_error": "In our tests on over 100 crystals, our DFT code's and VASP's mean charges of an element differed by 0.01 e in the median, and by about 0.3 e at most, in perchlorates, where our DFT code's match a calculation with all the electrons."}, "notes": ["Sites are numbered by element in the order of the structure's list, and are given only where an element's atoms differ by 0.05 e or more.", "A Bader charge is not an oxidation state: in a salt it's usually smaller, and in an alloy it also counts how the atoms share the space.", "Our own script averages the atoms' charges, and gives any maximum of the density on a bond between two like atoms of a non-metal or metalloid to those atoms.", "Electrons between the atoms, as in an electride, count as an atom's unless the density has a maximum there."], "structure": {"cell": {"a": 4.527, "b": 3.946, "c": 8.269, "beta": 102.19}, "sites": [["Ca", "2e", 0.0758, 0.25, 0.1975], ["Ru", "2e", 0.381, 0.25, 0.6145], ["Si", "2e", 0.4711, 0.25, 0.9095], ["Si", "2e", 0.8333, 0.25, 0.5105]], "relaxed_in": "r²SCAN", "starting_structure": "a calculated one from the Open Quantum Materials Database"}, "values": {"mean_charges_e": {"Ca": 1.38, "Ru": -1.31, "Si": -0.04}, "charges_of_unlike_sites_e": {"Si1": -0.62, "Si2": 0.55}, "mean_basin_volumes_Å3": {"Ca": 13.4, "Ru": 21.8, "Si": 18.5}}, "ground_state": {"method": "r²SCAN", "program": "our DFT code", "energy_above_hull_meV_per_atom": 0, "magnetic_order": "none"}, "run_times": {"this_property": ["Our DFT code, r²SCAN single point with Bader charges (8 atoms, 616 k-points): 13 s on 16 vCPUs (AMD EPYC)."]}}